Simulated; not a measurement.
{"formula": "Ag5(PO4)Te", "space_group": "P4/nmm", "property": "Bader charges", "method": {"name": "r²SCAN, with Bader's analysis of the density", "program": "our DFT code", "known_error": "In our tests on over 100 crystals, our DFT code's and VASP's mean charges of an element differed by 0.01 e in the median, and by about 0.3 e at most, in perchlorates, where our DFT code's match a calculation with all the electrons."}, "notes": ["Sites are numbered by element in the order of the structure's list, and are given only where an element's atoms differ by 0.05 e or more.", "A Bader charge is not an oxidation state: in a salt it's usually smaller, and in an alloy it also counts how the atoms share the space.", "Our own script averages the atoms' charges, and gives any maximum of the density on a bond between two like atoms of a non-metal or metalloid to those atoms.", "The values leave out spin–orbit coupling.", "The remaining notes are on the crystal's structure and ground state.", "r²SCAN puts Cu's and Ag's filled d levels too high, so such a compound's gap is typically 0.8 to 1.5 eV too narrow, and can close."], "values": {"mean_charges_e": {"Ag": 0.44, "P": 3.84, "O": -1.48, "Te": -0.12}, "charges_of_unlike_sites_e": {"Ag1": 0.57, "Ag2": 0.4}, "mean_basin_volumes_Å3": {"Ag": 19.5, "P": 2.8, "O": 13.1, "Te": 27.2}}, "structure": {"origin_choice": 2, "cell": {"a": 6.986, "c": 7.387}, "sites": [["Ag", "2c", 0.25, 0.25, 0.0347], ["Ag", "8j", 0.0283, 0.0283, 0.2982], ["P", "2a", 0.75, 0.25, 0], ["O", "8i", 0.25, 0.5673, 0.8807], ["Te", "2c", 0.25, 0.25, 0.5112]], "relaxed_in": "r²SCAN", "starting_structure": "a calculated one from the Materials Project"}, "ground_state": {"method": "r²SCAN", "program": "our DFT code", "energy_above_hull_meV_per_atom": 0, "magnetic_order": "none"}, "run_times": {"this_property": ["Our DFT code, r²SCAN single point with Bader charges (22 atoms, 108 k-points): 73 s on 4 vCPUs (AMD EPYC)."]}}